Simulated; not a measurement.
{"material": "perovskite BaTiO₃ with 1 La for Ba and 1 K for Ba in 8 formula units, in the lowest arrangement found, stress-free", "wanted": "its permittivity, soft modes and gap, as a capacitor's dielectric", "series": ["perovskite ATiO₃ with 1 La for A and 1 K for A in 8 formula units, in the lowest arrangement found, stress-free: A changes", "perovskite BaTiO₃ with 1 La for Ba in 8 formula units, made neutral, in the lowest arrangement found, stress-free: what makes it neutral changes", "perovskite BaTiO₃ with 1 La for Ba and 1 M for Ba in 8 formula units, in the lowest arrangement found, stress-free: M changes", "perovskite BaTiO₃ with 1 M for Ba and 1 K for Ba in 8 formula units, in the lowest arrangement found, stress-free: M changes", "perovskite BaMO₃ with 1 La for Ba and 1 K for Ba in 8 formula units, in the lowest arrangement found, stress-free: M changes"], "method": "Plane-wave PAW DFT in VASP 6.6.1 (a patched build, r10), at 0 K and without spin, in a neutral periodic cell, Ba₆LaKTi₈O₂₄. It has a cutoff of 600 eV, mostly the GW potentials, a correction for Pulay stress, and 8 k-points, moved a quarter of a step off Γ. The learned potential PET-MAD relaxed all 3 distinct arrangements of the added and missing atoms. It then searched for distortions from 40 shaken starts, and PBEsol relaxed its lowest 3 minima and went on from the lowest. Each functional relaxed the atoms and the lattice itself, and went on downhill wherever a vibration at Γ was unstable, alone or with a strain, whose stiffness was taken from the learned potential. So only distortions with this cell's period were tried. Force constants are by central differences: along all 117 directions in PBEsol, and along the soft and polar ones (13 in r²SCAN+rVV10 and 13 in the LDA) in the others, with PBEsol's between the rest. Optical permittivities and Born charges are by perturbation theory, which VASP doesn't have for meta-GGAs. So each permittivity that is labelled r²SCAN+rVV10 has that functional's structure and forces, but PBEsol's optical part and Born charges on that structure. For fields of 1 MV/cm, the atoms are relaxed at fixed strain under the field's forces on their zero-field Born charges, with the symmetry that the field leaves. Gaps are on a finer mesh through Γ. A hybrid's is for the r²SCAN+rVV10 structure, as PBEsol's gap there plus the hybrid's change from it on a coarse mesh. The dielectric-dependent hybrid is PBE0 with its share of exact exchange set to 1 over PBEsol's mean optical permittivity there.", "definitions": "Permittivities are relative and at fixed strain, for one domain with classical ions at 0 K, and have no part from moving walls, hopping defects or carriers. a, b and c are the conventional axes of the ideal perovskite structure, as this cell deforms them. Where it shears them, values along a, b and c are along the three perpendicular directions that lie nearest to them. A mean is a third of the trace. A numerical range is for every force constant being 0.1 eV/Å² stiffer or softer, and a permittivity is given as over a value where a direction that carries a dipole is too flat to resolve. The permittivity between two fields is the change in electric displacement over the change in field, each applied to the relaxed cell. An axis's soft mode is the lowest transverse vibration that gives at least a tenth of the ions' permittivity along it, or else the one that gives most. Where several give about a tenth, a slight change in the forces can change which that is. A negative frequency is an imaginary one. A polar distortion is one that allows a polarisation which the ions on their ideal sites wouldn't, and may be only a dopant's off-centring. Shifts are from the nearest ideal sites, less the anions' mean shift. Their polarisation has no part from the electrons, and includes that of the atoms that move around a dopant or vacancy, which isn't ferroelectricity. Space groups hold within 0.012 Å, and coordinations are Hoppe's effective ones. A cell's framework is the bonds of the cations on Ti's sites, up to 1.3 times each one's mean length. The cell counts as its phase while it keeps most of the ideal framework's bonds, gains few others, and keeps roughly its shape, so it may be tilted, distorted, or rebuilt around a dopant.", "known_errors": ["Against measurements, where the first method is judged by marks that were set beforehand. In these checks alone, a cell with any polar distortion counts as having a 1/ε of 0, since none of the measured crystals is ferroelectric.", "1/ε of titanates and KTaO₃ at room temperature, in r²SCAN+rVV10, PBEsol and the LDA: 5 values are off by a mean 46%, 61% and 32%, or with signs −43%, −61% and −12% (mark 20%). That misses. Scored again afterwards, with each polar cell's own permittivity: 5 values are off by a mean 36%, 42% and 32%, or with signs −33%, −41% and −12%.", "1/ε of rutile, titanates and BaZrO₃ under 50 K, in r²SCAN+rVV10, PBEsol and the LDA: 6 values are off by a mean 32%, 49% and 31%, or with signs −27%, −49% and −2.7% (mark 20%). That misses.", "1/ε between undoped oxides or their axes, in r²SCAN+rVV10, PBEsol and the LDA: 20 changes are off by 23%, 24% and 26% of their mean size (mark 50%); the sign is right in 20, 20 and 20 of 20 (mark 80%). That passes. Scored again afterwards, with each polar cell's own permittivity: 20 changes are off by 24%, 26% and 26% of their mean size; the sign is right in 20, 19 and 20 of 20.", "1/ε with doping or alloying, in rutile, perovskites and MgO, where Al in rutile has only a sign, in r²SCAN+rVV10, PBEsol and the LDA: 7 changes are off by 132%, 122% and 136% of their mean size (mark 50%); the sign is right in 8, 5 and 7 of 10 (mark 80%). That misses. Scored again afterwards, with each polar cell's own permittivity: 7 changes are off by 62%, 72% and 63% of their mean size; the sign is right in 8, 6 and 7 of 10.", "Whether a crystal, alloy or strained film is ferroelectric when cold, in r²SCAN+rVV10, PBEsol and the LDA: it's right in 17, 15 and 17 of 19 (mark 80%). That passes.", "SrTiO₃'s permittivity between ±1 MV/cm at room temperature, from a fit that is probably extrapolated, and which of two directions in rutile a field lowers more, in r²SCAN+rVV10, PBEsol and the LDA: 1 value is off by 39%, 54% and 17%, or with signs 39%, 54% and 17% (mark 30%); the sign is right in 1, 1 and 1 of 1 (mark 100%). That misses.", "Undoped oxides' soft modes at room temperature, in r²SCAN+rVV10, PBEsol and the LDA: 11 values are off by a mean 17%, 27% and 15%, or with signs −14%, −27% and −9% (mark 15%). That misses.", "Undoped oxides' lattice constants at room temperature, in r²SCAN+rVV10, PBEsol and the LDA: 12 values are off by a mean 0.2%, 0.3% and 1.2%, or with signs −0.2%, −0.3% and −1.2% (mark 0.5%). That passes.", "Undoped oxides' optical permittivity, which for the first method is PBEsol's on its structure, in r²SCAN+rVV10, PBEsol and the LDA: 7 values are off by a mean 15%, 16% and 15%, or with signs 15%, 16% and 15% (mark 10%). That misses.", "Undoped oxides' gaps, mostly optical ones, in HSE06, the dielectric-dependent hybrid, r²SCAN+rVV10, PBEsol and the LDA: 18 values are off by a mean 8%, 6%, 29%, 42% and 40%, or with signs −2.6%, 3.0%, −29%, −42% and −40% (mark 10%); 11 changes are off by 38%, 20%, 38%, 48% and 43% of their mean size (mark 50%); the sign is right in 10, 11, 10, 9 and 10 of 11 (mark 80%). That passes.", "A ferroelectric cell's permittivity is that of one frozen domain. So a dopant or strain that makes it more polar can lower it here, and yet raise it at room temperature, by bringing the Curie point nearer. No such permittivity has a check against measurements.", "A finer k-mesh moved a soft mode's force constant by up to 0.1 eV/Å² in rutile, anatase and SrTiO₃, which is about 3% of a permittivity of 100, and 30% of one of 1,000. Equivalent axes can differ by as much. Four cases were repeated whole on finer meshes, which moved their gaps by under 1%.", "In the first 63 repeats in Quantum ESPRESSO, with other potentials, PBEsol's 1/ε differed by a median 3%. Soft crystals differed more: KTaO₃'s permittivity was about 330 here and 2,500 there, and BaO's 109 and 75.", "A doped cell is one arrangement, and not an average over them. So the arrangement, and the cell's shape, can decide the sign of a change, and of a trend with the share.", "The learned potential slightly favours polar forms. Of the first 135 cells that were searched again from another seed, two ended lower, by 1 and 4 meV per formula unit. "], "doubts": ["Some of these results are doubtful; see the notes after them."], "static_permittivity_along_a_b_c": {"r²SCAN+rVV10": [79.7, 79.7, 67.3], "PBEsol": [92.6, 92.6, 72.3], "LDA": [173, 173, 134]}, "mean_static_permittivity": {"r²SCAN+rVV10": 75.6, "PBEsol": 85.8, "LDA": 160}, "principal_static_permittivities": {"r²SCAN+rVV10": [40.4, 88.4, 97.8], "PBEsol": [45.6, 99.4, 113], "LDA": [86.6, 185, 209]}, "optical_permittivity_along_a_b_c": {"PBEsol on the r²SCAN+rVV10 structure": [6.1, 6.1, 6.04], "PBEsol": [6.15, 6.15, 6.05], "LDA": [6.42, 6.42, 6.35]}, "along b (the most polarisable axis in PBEsol)": {"static_permittivity's_numerical_range": {"r²SCAN+rVV10": [77.1, 82.5], "PBEsol": [89.1, 96.5], "LDA": [162, 186]}, "permittivity_between_fields_of_±1_MV_per_cm": {"r²SCAN+rVV10": 280, "PBEsol": 280, "LDA": 253}, "polarisation_gained_in_each_field_uC_per_cm2": {"r²SCAN+rVV10": [43.87, 5.5], "PBEsol": [43.22, 6.1], "LDA": [36.04, 8.56]}, "energy_stored_in_each_field_J_per_cm3": {"r²SCAN+rVV10": [4.94, 2.57], "PBEsol": [4.85, 2.79], "LDA": [3.91, 3.64]}}, "soft_mode_along_a_b_c_per_cm": {"r²SCAN+rVV10": [166, 166, 83], "PBEsol": [148, 148, 75], "LDA": [85, 85, 80]}, "its_share_of_the_ions'_permittivity": {"r²SCAN+rVV10": [0.13, 0.13, 0.15], "PBEsol": [0.18, 0.18, 0.19], "LDA": [0.19, 0.19, 0.25]}, "the_cell's_lowest_and_highest_optical_vibration_per_cm": {"PBEsol": [75, 782]}, "gap_eV": {"r²SCAN+rVV10": 2.65, "PBEsol": 2.22, "LDA": 2.06, "HSE06": 3.76, "dielectric-dependent hybrid": 3.73}, "dielectric-dependent_hybrid's_share_of_exact_exchange": 0.164, "space_group": {"r²SCAN+rVV10": "Cm, with a polar distortion", "PBEsol": "Cm, with a polar distortion", "LDA": "Cm, with a polar distortion"}, "a_b_c_A": {"r²SCAN+rVV10": [3.975, 3.975, 3.985], "PBEsol": [3.961, 3.961, 3.976], "LDA": [3.922, 3.922, 3.928]}, "angles_deg": {"r²SCAN+rVV10": [89.9, 89.9, 89.9], "PBEsol": [89.9, 89.9, 89.9], "LDA": [89.9, 89.9, 90.0]}, "volume_per_formula_unit_A3": {"r²SCAN+rVV10": 62.96, "PBEsol": 62.37, "LDA": 60.43}, "mean_polar_shift_of_Ti_along_a_b_c_A": {"r²SCAN+rVV10": [-0.088, -0.088, -0.101], "PBEsol": [-0.084, -0.084, -0.102], "LDA": [-0.058, -0.058, -0.069]}, "polarisation_of_the_ions'_shifts_by_formal_charges_uC_per_cm2": {"r²SCAN+rVV10": 21.4, "PBEsol": 21.4, "LDA": 15.1}, "mean_angle_at_the_anions_that_join_octahedra_deg": {"r²SCAN+rVV10": 172.4, "PBEsol": 172.4, "LDA": 174.1}, "what_explains_them_in_r²SCAN+rVV10": {"by_element": {"Ba": {"mean_bond_A": 2.816, "shortest_bond_A": 2.749, "coordination": 11.9, "largest_shift_A": 0.1, "mean_PBEsol_born_charge_along_a_b_c_e": [2.79, 2.79, 2.8]}, "K": {"mean_bond_A": 2.85, "shortest_bond_A": 2.776, "coordination": 11.8, "largest_shift_A": 0.09, "mean_PBEsol_born_charge_along_a_b_c_e": [1.22, 1.22, 1.22]}, "La": {"mean_bond_A": 2.713, "shortest_bond_A": 2.597, "coordination": 11.5, "largest_shift_A": 0.15, "mean_PBEsol_born_charge_along_a_b_c_e": [4.22, 4.22, 4.22]}, "Ti": {"mean_bond_A": 1.956, "shortest_bond_A": 1.855, "coordination": 5.4, "largest_shift_A": 0.18, "mean_PBEsol_born_charge_along_a_b_c_e": [6.47, 6.47, 6.31]}, "O": {"largest_shift_A": 0.11, "mean_PBEsol_born_charge_along_a_b_c_e": [-3.08, -3.08, -3.03]}}, "framework's_bonds": {"ideal": 48, "lost": 0, "new": 0}, "valence_edge": {"over_the_mean_potential_at_the_oxygen_cores_eV": 122.09, "elements'_shares": {"O": 0.99}}, "conduction_edge": {"over_the_mean_potential_at_the_oxygen_cores_eV": 124.74, "elements'_shares": {"Ti": 0.9, "O": 0.08}}}, "changes": {"from": "perovskite BaTiO₃, stress-free", "1000 over the mean static permittivity": {"r²SCAN+rVV10": -7.3, "PBEsol": -6.3, "LDA": -5.0, "methods_agree_on_the_sign": "yes"}, "the permittivity between fields of ±1 MV/cm along the most polarisable axis": {"r²SCAN+rVV10": 226.6, "PBEsol": 213.6, "LDA": -6.0, "methods_agree_on_the_sign": "too close to tell"}, "the gap, in eV": {"r²SCAN+rVV10": -0.1, "PBEsol": -0.1, "LDA": -0.07, "HSE06": -0.11, "dielectric-dependent hybrid": -0.15, "methods_agree_on_the_sign": "yes"}}, "r²SCAN+rVV10_structure": {"cell_A": [[7.949, 0.008, 0.01], [0.008, 7.949, 0.01], [0.01, 0.01, 7.971]], "fractional_positions": {"Ba": "0.9975 0.9980 0.9974; 0.9976 0.9978 0.4970; 0.9970 0.4970 0.4962; 0.4978 0.9978 0.4972; 0.4980 0.4975 0.9974; 0.4978 0.4976 0.4970", "K": "0.9968 0.4968 0.9972", "La": "0.4932 0.9932 0.9915", "Ti": "0.2413 0.2442 0.2386; 0.2401 0.2458 0.7441; 0.2411 0.7411 0.2402; 0.2407 0.7407 0.7444; 0.7429 0.2429 0.2377; 0.7433 0.2433 0.7439; 0.7442 0.7413 0.2386; 0.7458 0.7401 0.7441", "O": "0.2628 0.2430 0.0048; 0.0061 0.2493 0.2514; 0.2593 0.0050 0.2464; 0.2527 0.2507 0.5072; 0.0054 0.2486 0.7531; 0.2606 0.0047 0.7611; 0.2625 0.7625 0.0046; 0.0053 0.7549 0.2512; 0.2549 0.5053 0.2512; 0.2528 0.7528 0.5064; 0.0045 0.7549 0.7527; 0.2549 0.5045 0.7527; 0.7447 0.2447 0.0050; 0.5054 0.2489 0.2494; 0.7489 0.0054 0.2494; 0.7515 0.2515 0.5078; 0.5053 0.2462 0.7594; 0.7462 0.0053 0.7594; 0.7430 0.7628 0.0048; 0.5050 0.7593 0.2464; 0.7493 0.5061 0.2514; 0.7507 0.7527 0.5072; 0.5047 0.7606 0.7611; 0.7486 0.5054 0.7531"}}, "notes_on_the_results": {"doubts": ["The functionals differ more than twofold on the static permittivity along b (the most polarisable axis in PBEsol).", "In r²SCAN+rVV10, PBEsol and the LDA a field of 1 MV/cm seems to switch the cell to another polarisation or form, which may even lie slightly lower, so the permittivity between the fields includes that jump, and may not be reversible.", "In r²SCAN+rVV10, PBEsol and the LDA the cell is polar, so its permittivity may be a frozen ferroelectric's, and far from that at room temperature."]}, "run_times": ["a search with the learned potential PET-MAD (40 atoms): 258 s on 16 vCPUs (Intel Xeon).", "PBEsol relaxation in VASP, 4 runs (40 atoms): 362 to 621 s each on 32 vCPUs (AMD EPYC).", "PBEsol forces on displaced atoms in VASP, 8 runs (40 atoms): 1,425 to 3,026 s each on 32 vCPUs (AMD EPYC, Intel Xeon).", "r²SCAN+rVV10 relaxation in VASP, 2 runs (40 atoms): 898 to 1,807 s each on 32 vCPUs (AMD EPYC, Intel Xeon).", "PBEsol permittivity and Born charges by perturbation theory in VASP, 2 runs (40 atoms): 2,925 to 3,952 s each on 32 vCPUs (AMD EPYC, Intel Xeon).", "r²SCAN+rVV10 forces on displaced atoms in VASP, 4 runs (40 atoms): 1,208 to 2,200 s each on 32 vCPUs (AMD EPYC, Intel Xeon).", "r²SCAN+rVV10 relaxation under constant forces in VASP, 7 runs (40 atoms): 1,127 to 2,654 s each on 32 vCPUs (AMD EPYC, Intel Xeon).", "r²SCAN+rVV10 levels on a fine mesh in VASP (40 atoms): 615 s on 32 vCPUs (AMD EPYC).", "PBEsol relaxation under constant forces in VASP, 2 runs (40 atoms): 344 to 1,133 s each on 32 vCPUs (Intel Xeon).", "PBEsol levels on a fine mesh in VASP, 2 runs (40 atoms): 598 to 631 s each on 32 vCPUs (AMD EPYC).", "LDA relaxation in VASP (40 atoms): 721 s on 32 vCPUs (AMD EPYC).", "LDA forces on displaced atoms in VASP, 2 runs (40 atoms): 551 to 2,267 s each on 32 vCPUs (AMD EPYC).", "LDA permittivity and Born charges by perturbation theory in VASP (40 atoms): 3,410 s on 32 vCPUs (Intel Xeon).", "LDA relaxation under constant forces in VASP, 2 runs (40 atoms): 344 to 1,123 s each on 32 vCPUs (AMD EPYC, Intel Xeon).", "LDA levels on a fine mesh in VASP (40 atoms): 876 s on 32 vCPUs (AMD EPYC).", "HSE06 single point in VASP (40 atoms): 1,438 s on 32 vCPUs (AMD EPYC).", "dielectric-dependent hybrid single point in VASP (40 atoms): 828 s on 32 vCPUs (Intel Xeon)."]}